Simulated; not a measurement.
{"series": "N between the atoms in ordered SiGe, at each charge, as a scatterer of heat", "what_changes": "the charge", "about": "These values are gathered from the members' own records, and the series may have further members that aren't given here. A pair of members is compared in the methods that have both. The methods disagree on it if two put it in opposite orders, each by more than any stated margin, and it's otherwise too close to tell if one is within that margin. Signs are counted likewise. A percentage is null where the mean size is within the margin. Agreement between methods doesn't show that they're right.", "quantities": [{"quantity": "the thermal resistivity that 1e20 defects per cm³ add at 300 K, in m K/kW", "methods_and_checks": ["Each value is from VASP's force constants in that method, our T-matrix for one defect, and phono3py's Boltzmann equation, with our own sum over the three lowest branches. HSE06 and PBEsol take part of their force constants from r²SCAN, so the three aren't independent. Scattering by free carriers is left out, and for dopants that give them the measured added resistivity is typically four times r²SCAN's. For other impurities r²SCAN's is typically off by a factor of 1.6, either way. Both missed our pass mark of 1.5. Defects nearly always lower the conductivity, so the tally of signs says little here."], "members": [{"member": "a charge of +1", "note": "It's rough in every method, for a reason that its own record gives.", "r²SCAN": 15.8, "HSE06": 14.7, "PBEsol": 18.2}, {"member": "a charge of −1", "r²SCAN": 10.9, "HSE06": 11.6, "PBEsol": 15.7}], "agreement": {"all methods": {"on_each_member's_sign": {"agree": 2, "disagree": 0}, "on_each_pair's_order": {"agree": 1, "disagree": 0}}, "HSE06 against r²SCAN": {"on_each_member's_sign": {"agree": 2, "disagree": 0}, "on_each_pair's_order": {"agree": 1, "disagree": 0}, "mean_difference": -0.2, "mean_absolute_difference_as_percent_of_the_mean_size": 6.7, "mean_absolute_difference_in_changes_between_members_as_percent_of_their_mean_size": 36.7}, "PBEsol against r²SCAN": {"on_each_member's_sign": {"agree": 2, "disagree": 0}, "on_each_pair's_order": {"agree": 1, "disagree": 0}, "mean_difference": 3.6, "mean_absolute_difference_as_percent_of_the_mean_size": 27.0, "mean_absolute_difference_in_changes_between_members_as_percent_of_their_mean_size": 49.0}}}, {"quantity": "the fall in the conductivity, as a mean over directions, at 300 K with 1e20 defects per cm³, in per cent", "methods_and_checks": ["Each value is from VASP's force constants in that method, our T-matrix for one defect, and phono3py's Boltzmann equation, with our own sum over the three lowest branches. HSE06 and PBEsol take part of their force constants from r²SCAN, so the three aren't independent. Scattering by free carriers is left out, and for dopants that give them the measured added resistivity is typically four times r²SCAN's. For other impurities r²SCAN's is typically off by a factor of 1.6, either way. Both missed our pass mark of 1.5. Defects nearly always lower the conductivity, so the tally of signs says little here."], "members": [{"member": "a charge of +1", "note": "It's rough in every method, for a reason that its own record gives.", "r²SCAN": 66.9, "HSE06": 66.2, "PBEsol": 66.1}, {"member": "a charge of −1", "r²SCAN": 58.3, "HSE06": 60.8, "PBEsol": 62.8}], "agreement": {"margin": 1.0, "all methods": {"on_each_member's_sign": {"agree": 2, "disagree": 0}, "on_each_pair's_order": {"agree": 1, "disagree": 0}}, "HSE06 against r²SCAN": {"on_each_member's_sign": {"agree": 2, "disagree": 0}, "on_each_pair's_order": {"agree": 1, "disagree": 0}, "mean_difference": 0.9, "mean_absolute_difference_as_percent_of_the_mean_size": 2.6, "mean_absolute_difference_in_changes_between_members_as_percent_of_their_mean_size": 37.2}, "PBEsol against r²SCAN": {"on_each_member's_sign": {"agree": 2, "disagree": 0}, "on_each_pair's_order": {"agree": 1, "disagree": 0}, "mean_difference": 1.85, "mean_absolute_difference_as_percent_of_the_mean_size": 4.2, "mean_absolute_difference_in_changes_between_members_as_percent_of_their_mean_size": 61.6}}}]}